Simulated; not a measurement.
{"formula": "Rh3PdGa4", "space_group": "Pmmm", "property": "orbital make-up of the electronic states", "method": {"name": "r²SCAN, with Löwdin's projections of the states", "program": "our DFT code", "known_error": "In our tests on 61 crystals, our DFT code and VASP agreed within 0.05 eV on a centre and 1 point on a share nine times in ten, but another choice of orbitals often changes a share by 10 to 60% of itself, and typically moves a centre by 0.1 eV, or by 0.3 for an early metal's d and 0.7 for a metal's p."}, "notes": ["Our DFT code projects the states on free atoms' orbitals, made orthogonal by Löwdin's method, and our own script averages over energy, so counts and shares are approximate.", "A shell's centre is the mean energy of the middle 80% of its filled states, over all its element's atoms, and its marks are the means around their 10% and 90% points. Its count includes its share of the bonds, so a formally empty shell has one too.", "Energies are from the Fermi level, and states are counted down to −12 eV, or −17 for Ga 4s and Ga 4p. A shell may have gaps between its marks, so its centre is a mean and needn't be a level. Weight in a distant band can pull a mark far out, and the centre too.", "Densities of states are of both spins, and are converged to about 5%, except beside narrow peaks and in dips. Those at the Fermi level are averaged over about 0.1 eV, so beside a steep edge they take in its tail.", "The rest of the states lies in shells that aren't named, such as most elements' outer s, or in no orbital, as between the atoms. Most metals' empty p shells aren't projected on, so their neighbours' counts and shares take in part of that weight."], "values": {"filled_shells": {"Rh 4d": {"electrons_per_atom": 8.4, "centre_eV": -3.11, "lower_mark_eV": -5.6, "upper_mark_eV": -1.5}, "Pd 4d": {"electrons_per_atom": 9.3, "centre_eV": -4.06, "lower_mark_eV": -6.2, "upper_mark_eV": -2.2}, "Ga 4s": {"electrons_per_atom": 1.0, "centre_eV": -8.14, "lower_mark_eV": -10.3, "upper_mark_eV": -4.1}, "Ga 4p": {"electrons_per_atom": 2.1, "centre_eV": -4.79, "lower_mark_eV": -8.8, "upper_mark_eV": -1.5}}, "states_at_the_fermi_level_per_eV_per_atom": 0.55, "mean_states_per_eV_per_atom_in_ranges_from_the_fermi_level": {"−1.5 to 0 eV": 0.3, "−0.3 to 0 eV": 0.42, "0 to 0.3 eV": 0.52, "0 to 1.5 eV": 0.41}, "shares_at_the_fermi_level_percent": {"Rh 4d": 55, "Ga 4p": 24, "Ga 4s": 8, "Pd 4d": 8, "the rest": 6}, "states_at_the_fermi_level_per_eV_per_atom_of_its_element": {"Rh 4d": 0.8, "Pd 4d": 0.34, "Ga 4s": 0.09, "Ga 4p": 0.26}}, "structure": {"cell": {"a": 2.955, "b": 4.317, "c": 8.652}, "sites": [["Rh", "1a", 0, 0, 0], ["Rh", "2r", 0, 0.5, 0.2494], ["Pd", "1c", 0, 0, 0.5], ["Ga", "1f", 0.5, 0.5, 0], ["Ga", "1h", 0.5, 0.5, 0.5], ["Ga", "2s", 0.5, 0, 0.245]], "relaxed_in": "r²SCAN", "starting_structure": "a calculated one from the Alexandria database"}, "ground_state": {"method": "r²SCAN", "program": "our DFT code", "energy_above_hull_meV_per_atom": 51, "magnetic_order": "none"}, "notes_on_the_results": {"notes": ["Within 1.5 eV of the Fermi level the density of states, per eV and atom and averaged over about 0.1 eV, is highest (0.57) at +0.05 eV. Within 1.5 eV of the Fermi level it is lowest (0.18) at −0.70 eV."]}, "run_times": {"this_property": ["Our DFT code, r²SCAN single point with density of states (8 atoms, 384 k-points, 2,640-point k-mesh for the density of states): 20 s on 16 vCPUs (AMD EPYC)."]}}